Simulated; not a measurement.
{"formula": "Sr3V0.25Ti1.75O7", "space_group": "I4/mmm", "property": "random alloy", "of": {"alloy": "Sr3(V1-xTix)2O7", "x": 0.875}, "method": {"name": "r²SCAN+U (U = 1.4 eV on Ti and 1 eV on V) on a special quasirandom cell of 96 atoms, at 0 K and without the entropy of mixing; the gap is HSE06's without spin–orbit coupling, from that cell's highest filled level to its lowest empty one", "program": "The DFT code, and icet 4.0 for the arrangement", "known_error": "In our tests on seven magnetic oxides of Ti or V, HSE06's gap was 0.9 to 2.2 eV wider than the measured one."}, "notes": ["The gap is that of one small arrangement, whose outermost levels may lie on a few atoms, so it can differ in a larger cell.", "In our tests two codes' mixing energies differed by up to 1.3 meV per atom, which here would be 0.07 eV in the interaction parameter.", "HSE06 can hold up the moments of an open d shell, and open a false gap in a compound that is really a metal, or make a real gap far too wide.", "r²SCAN+U can choose the wrong magnetic order for an end member, or give one to a crystal that really has none.", "The cell holds only 2 V atoms, so it is a rough stand-in for a random alloy.", "The distances are means over each shared site's 6 nearest atoms.", "The formation energy is relative to fcc Sr (ferromagnetic in r²SCAN, unlike the real metal; the moments lower that metal by about 8 meV per Sr atom), Ti's fitted energy, V's fitted energy and O₂'s fitted energy."], "caution": "Some of these results are doubtful; see the notes after them.", "structure": {"cell": {"a": 3.906, "c": 20.289}, "sites": [["Sr", "2a", 0, 0, 0], ["Sr", "4e", 0, 0, 0.184], [{"V": 0.125, "Ti": 0.875}, "4e", 0, 0, 0.4024], ["O", "2b", 0, 0, 0.5], ["O", "4e", 0, 0, 0.3066], ["O", "8g", 0, 0.5, 0.0961]], "relaxed_in": "r²SCAN+U", "starting_structure": "one between the relaxed Sr3V2O7 and Sr3Ti2O7, both begun in the structure of Sr3V2O7, which is a measured one from the Crystallography Open Database"}, "values": {"band_gap_eV": 2.6, "mixing_energy_meV_per_atom": -1.6, "interaction_parameter_eV_per_shared_site": -0.09, "formation_energy_eV_per_atom": -3.359, "net_spin_moment_μB_per_atom": 0.0, "mean_sizes_of_spin_moments_in_atomic_spheres_μB": {"V": 0.75}, "density_g_per_cm3": 5.06, "volume_Å3_per_atom": 12.9, "volume_above_vegards_law_percent": 0.0, "mean_nearest_neighbour_distances_Å": {"V–O": 1.93, "Ti–O": 1.96}}, "ground_state": {"method": "r²SCAN+U", "program": "dft", "energy_above_hull_meV_per_atom": 0}, "notes_on_the_results": {"notes": ["The cell's spins were started in the antiferromagnetic order that was found for Sr3V2O7, with its ions' orbitals filled as in the end members. No other start was tried, so a lower state may exist, and a real alloy's spins may be disordered. The mixing energy is taken from each end member's own lowest state, which for Sr3Ti2O7 has no moments.", "A U can give moments to a compound with one d electron that really has none, as it does the metal SrVO₃, and VO₂, whose ions really pair. An end member here has similarly small moments, so the alloy's values may share that doubt.", "The structure is the supercell's average, in Sr3V2O7's symmetry, and the atoms lie up to 0.09 Å from its sites. A learned potential took the relaxation's first steps, and DFT finished it."]}, "run_times": {"this_property": ["The learned potential PET-OMat, first guess at the structure, which DFT may not use (12 atoms): 11 s on 4 vCPUs (AMD EPYC).", "r²SCAN+U single point, 20 runs: from 7 s (12 atoms, 243 k-points, light settings) to 2.6 min (24 atoms, 160 k-points, spin-polarised) on 4 vCPUs, summing to 13 min.", "r²SCAN+U single point, 3 runs (24 atoms, 100 k-points, spin-polarised, light settings): 7 to 10 s each on 16 vCPUs (AMD EPYC), summing to 25 s.", "r²SCAN+U search for the lowest filling of the orbitals, 5 runs (spin-polarised, light settings): from 14 s to 29 min (both of those: 24 atoms, 15 k-points) on 4 vCPUs, summing to 53 min.", "r²SCAN+U relaxation, 2 runs (spin-polarised): 48 s (12 atoms, 256 k-points, 14 steps) and 75 s (24 atoms, 64 k-points, 7 steps) on 4 vCPUs.", "r²SCAN+U relaxation, 5 runs (24 atoms, spin-polarised): from 24 s (64 k-points, 3 steps) to 91 s (128 k-points, 2 steps) on 16 vCPUs, summing to 4.8 min.", "r²SCAN+U single point, 2 runs (spin-polarised): 46 s (12 atoms, 243 k-points, light settings) and 56 s (24 atoms, 36 k-points) on 4 vCPUs (Intel Xeon).", "r²SCAN+U single point (24 atoms, 100 k-points, spin-polarised, light settings): 18 s on 16 vCPUs (AMD EPYC).", "r²SCAN+U single point with band energies, 2 runs (24 atoms, 189 k-points, spin-polarised): 38 s (bands at 12 k-points) and 97 s (bands at 100 k-points) on 4 vCPUs (Intel Xeon 6975P-C).", "The learned potential PET-MAD, first guess at the structure, which DFT may not use (12 atoms): 14 s on 4 vCPUs (AMD EPYC).", "r²SCAN+U single point, 2 runs (12 atoms): 8 s (64 k-points, spin-polarised) and 10 s (256 k-points) on 4 vCPUs (AMD EPYC).", "r²SCAN+U single point (96 atoms, 48 k-points, spin-polarised): 6.2 min on 16 vCPUs (AMD EPYC).", "r²SCAN+U relaxation (12 atoms, 64 k-points, 5 steps): 10 s on 4 vCPUs (AMD EPYC).", "r²SCAN+U relaxation (96 atoms, 18 k-points, spin-polarised, 3 steps): 4.2 min on 16 vCPUs (AMD EPYC).", "r²SCAN+U single point with band energies, 2 runs (12 atoms, 256 k-points): 12 s (bands at 20 k-points) and 13 s (bands at 56 k-points) on 4 vCPUs (AMD EPYC).", "r²SCAN+U single point with band energies, 2 runs (96 atoms, 48 k-points, spin-polarised): 9.6 min (bands at 30 k-points) and 11 min (bands at 53 k-points) on 16 vCPUs (AMD EPYC).", "The learned potential PET-OMat, relaxations of the shaken end members, with the choice of their supercell (96 atoms): 1.8 min on 4 vCPUs (AMD EPYC).", "icet and the learned potential PET-OMat, search for a special quasirandom structure, and its relaxation to start DFT from (96 atoms): 1.9 min on 4 vCPUs (AMD EPYC).", "r²SCAN+U relaxation, unconverged (96 atoms, 18 k-points, spin-polarised, 6 steps): 8.2 min on 16 vCPUs (AMD EPYC).", "HSE06 single point with band energies (96 atoms, 8 k-points, bands at 2 k-points, spin-polarised): 5.5 min on 32 vCPUs (AMD EPYC).", "Together these used 20 vCPU-hours.", "Its runs, timed or not, include those on its pure end members."]}}